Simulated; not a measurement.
{"formula": "Sr2Mg2As3", "space_group": "C2/m", "property": "Seebeck coefficient against doping and temperature", "of": {"carriers": "holes"}, "method": {"name": "Boltzmann equation at a constant relaxation time, on HSE06's bands with spin–orbit coupling, as our own script fitted them to its levels and r²SCAN's", "program": "The DFT code and BoltzTraP2 26.3.1", "known_error": "In our tests on 16 doped crystals with gaps under 1 eV in r²SCAN, it missed 66 measured coefficients by 20 μV/K in the median, and nine in ten by under 70. Our checks add no k-points between the lines that a note describes, so a value can occasionally be off by several times what they show, above all where many bands cross near an edge, as in a supercell."}, "notes": ["Each mass is that of one parabolic band with as many holes and the same conductivity or Seebeck coefficient. Those are of the holes alone, and count the undoped crystal's own among them.", "While one sign of carrier conducts, the coefficient depends on how the relaxation time changes with energy, and not on its length. The second set of values has scattering in proportion to the density of states, which in doped crystals missed measurements by more, nearly always falling short, and sometimes had the wrong sign.", "The highest power factor is sought among the dopings of 10¹⁷ to 10²¹ per cm³ that give the coefficient the carriers' own sign, and leave the Fermi level within 0.5 eV of the gap.", "Doping only moves the Fermi level in the static crystal's bands, which is crude at 10²¹ per cm³. Phonon drag and polarons are left out, and whether the crystal can be so doped or so heated isn't calculated."], "caution": "Some of these results are doubtful; see the notes after them.", "structure": {"cell": {"a": 16.411, "b": 4.413, "c": 12.309, "beta": 126.12}, "sites": [["Sr", "4i", 0.1134, 0, 0.4629], ["Sr", "4i", 0.2304, 0, 0.8311], ["Mg", "4i", 0.0878, 0, 0.156], ["Mg", "4i", 0.4595, 0, 0.1829], ["As", "4i", 0.1172, 0, 0.9654], ["As", "4i", 0.3463, 0, 0.6953], ["As", "4i", 0.4256, 0, 0.3782]], "relaxed_in": "r²SCAN+rVV10", "starting_structure": "a calculated one, made by putting other elements into a structure from the Materials Project or the Crystallography Open Database and relaxing it with the learned potential PET-OMat"}, "values": {"net_doping_per_cm3": [1e+18, 1e+19, 1e+20, 1e+21], "seebeck_coefficient_microvolt_per_K": {"300 K": [487, 292, 120, 7], "600 K": [571, 374, 183, 23], "900 K": [534, 413, 219, 46]}, "seebeck_coefficient_with_scattering_by_density_of_states_microvolt_per_K": {"300 K": [437, 242, 79, 13], "600 K": [527, 330, 147, 15], "900 K": [512, 379, 189, 22]}, "seebeck_coefficient_by_axis_microvolt_per_K": {"best conducting": {"300 K": [488, 293, 122, 10], "600 K": [576, 378, 188, 22], "900 K": [564, 418, 223, 38]}, "second": {"300 K": [479, 284, 112, -25], "600 K": [555, 358, 165, -12], "900 K": [421, 390, 194, 24]}, "third": {"300 K": [499, 301, 108, null], "600 K": [554, 356, 156, 151], "900 K": [395, 401, 212, 224]}}, "conductivity_over_relaxation_time_1e18_per_ohm_m_s": {"300 K": [0.053, 0.52, 4.8, 26], "600 K": [0.045, 0.45, 4.3, 25], "900 K": [0.045, 0.4, 3.8, 24]}, "conductivity_over_relaxation_time_by_axis_1e18_per_ohm_m_s": {"best conducting": {"300 K": [0.12, 1.2, 11, 71], "600 K": [0.11, 1.1, 10, 67], "900 K": [0.11, 0.97, 9.3, 62]}, "second": {"300 K": [0.028, 0.28, 2.5, 6.0], "600 K": [0.022, 0.22, 2.0, 6.2], "900 K": [0.021, 0.18, 1.6, 6.4]}, "third": {"300 K": [0.007, 0.07, 0.64, null], "600 K": [0.0059, 0.059, 0.51, 1.8], "900 K": [0.006, 0.048, 0.43, 3.3]}}, "undoped_seebeck_coefficient_microvolt_per_K": {"600 K": -8, "900 K": 32}, "undoped_seebeck_coefficient_with_scattering_by_density_of_states_microvolt_per_K": {"600 K": 70, "900 K": 83}, "undoped_seebeck_coefficient_by_axis_microvolt_per_K": {"best conducting": {"600 K": 235, "900 K": 198}, "second": {"600 K": -548, "900 K": -361}, "third": {"600 K": 75, "900 K": 17}}, "undoped_conductivity_over_relaxation_time_1e18_per_ohm_m_s": {"600 K": 0.00049, "900 K": 0.019}, "undoped_conductivity_over_relaxation_time_by_axis_1e18_per_ohm_m_s": {"best conducting": {"600 K": 0.00095, "900 K": 0.039}, "second": {"600 K": 0.00044, "900 K": 0.016}, "third": {"600 K": 9.4e-05, "900 K": 0.0033}}, "undoped_carriers_of_each_sign_per_cm3": {"600 K": 5400000000000000.0, "900 K": 2.6e+17}, "fermi_level_below_the_valence_band_top_eV": {"300 K": [-0.08, -0.02, 0.07, 0.34], "600 K": [-0.22, -0.1, 0.04, 0.34], "900 K": [-0.38, -0.2, -0.01, 0.33]}, "conductivity_mass_in_electron_masses": {"300 K": [0.54, 0.54, 0.59, 1.1], "600 K": [0.62, 0.62, 0.66, 1.1], "900 K": [0.71, 0.71, 0.74, 1.2]}, "seebeck_mass_in_electron_masses": {"300 K": [0.95, 0.95, 0.97, null], "600 K": [0.91, 0.91, 0.89, 0.37], "900 K": [0.84, 0.83, 0.81, 0.51]}, "highest_power_factor_over_relaxation_time_1e10_W_per_m_K2_s": {"300 K": 7.0, "600 K": 14, "900 K": 19}, "doping_at_that_power_factor_per_cm3": {"300 K": 7e+19, "600 K": 1e+20, "900 K": 2e+20}, "seebeck_coefficient_at_that_power_factor_microvolt_per_K": {"300 K": 144, "600 K": 168, "900 K": 177}, "gap_of_these_bands_eV": 1.0}, "ground_state": {"method": "r²SCAN+rVV10", "program": "dft", "energy_above_hull_meV_per_atom": 26, "magnetic_order": "none"}, "notes_on_the_results": {"notes": ["The bands are r²SCAN's, corrected by a fit to HSE06's own levels at 37 k-points. Near the edges the fit misses a point that is left out of it by about 3 meV, on average.", "The bands have a gap of 1.00 eV, against a gap of 0.70 eV in r²SCAN with spin–orbit coupling. HSE06 was made self-consistent on a thin k-mesh, which can widen a narrow gap by about 0.05 eV.", "Within 0.3 eV of their top, the valence bands have maxima at the zone-boundary point k = (1, 0, 0) (one valley). Here k is in the reciprocal axes of the conventional cell. Valleys with a barrier of under 15 meV between them count as one. Where two bands cross, the interpolation can make the crossing look like a valley.", "The sums count the calculated bands' states within 1.2 eV of the band edges, with BoltzTraP2's limit on the Fermi function's argument (fd._FD_XMAX) set to 60. For the second set, our script finds the mean squared velocity at each energy in bins of 0.005 meV, on up to eight randomly shifted k-meshes.", "BoltzTraP2 interpolated the bands from 574 k-points that symmetry leaves distinct, and misses further points near the edges by about 1 meV. The crystal's lattice planes lie up to 9.9 Å apart, so each k-point near a band edge was put on a line of 12 across the zone, at right angles to those planes. As a check, the sums were repeated with lines of half as many, and with a Fourier series that is smoother from one line to the next, each time with other random shifts. That changes the given tables of Seebeck coefficients and conductivities by 2% or less, with a coefficient's size taken as at least 86 μV/K and at most 500. The values along an axis are null wherever it conducts under 2% as well as the best, since the fit's errors of a few meV can exceed the bands' own dispersion along it. A Seebeck mass is also null where the coefficient is under 10 μV/K in size.", "The undoped crystal's own electrons and holes change the coefficient by 10 μV/K or more up to 10¹⁸ per cm³ at 900 K, and the second set's often at heavier doping and lower temperature too. Those values hang on the gap, and on giving electrons and holes the same relaxation time.", "The undoped values hang on the gap, and the coefficient above all on the assumption that electrons and holes have the same relaxation time. At 600 K the two sets disagree even in its sign, so the bands alone don't settle it. At 600 K they hold only for a perfect crystal, since a real one's defects can outnumber so few carriers. At 300 K so few carriers cross the gap that they aren't given.", "The values without an axis are for grains of all orientations side by side. In so low a symmetry the axes are the conductivity's principal ones, which are found anew at each doping and temperature. It can conduct under 5% as well along the third as it does at best, so the coefficient there is of little use, and a few carriers of the other sign can set it.", "The remaining notes are on the crystal's structure and ground state.", "At its size, the gap in r²SCAN+rVV10 is typically 20 to 40% too narrow, by our tests, and can be under half the real one."]}, "run_times": {"this_property": ["r²SCAN single point (14 atoms, 30 k-points): 12 s on 4 vCPUs (AMD EPYC).", "r²SCAN single point (14 atoms, 120 k-points): 9 s on 16 vCPUs (AMD EPYC).", "r²SCAN single point with band energies, 2 runs (14 atoms, 81 k-points): 18 s (bands at 65 k-points) and 25 s (bands at 139 k-points) on 16 vCPUs (AMD EPYC).", "r²SCAN single point with band energies (14 atoms, 81 k-points, bands at 11 k-points): 21 s on 4 vCPUs (AMD EPYC).", "r²SCAN+SOC single point with band energies, 7 runs (14 atoms, 81 k-points): from 16 s (bands at 7 k-points) to 41 s (bands at 36 k-points) on 16 vCPUs (AMD EPYC), summing to 3.4 min.", "Gaussian-process model of a hybrid's correction to the bands, 3 runs: 1 to 2 s each on 4 vCPUs (AMD EPYC), summing to 4 s.", "HSE06+SOC single point with band energies, 4 runs (14 atoms, 16 k-points, light settings): from 85 s (bands at 6 k-points) to 3.1 min (bands at 9 k-points) on 32 vCPUs (Intel Xeon), summing to 8.7 min.", "r²SCAN+SOC single point with band energies, 4 runs (14 atoms, 81 k-points): from 48 s (bands at 82 k-points) to 2.5 min (bands at 83 k-points) on 16 vCPUs (Intel Xeon), summing to 7.7 min.", "BoltzTraP2, band interpolation and Boltzmann transport, 3 runs (14 atoms, 8 bands): from 10 s to 11 s (both of those: 574 irreducible k-points) on 4 vCPUs (AMD EPYC), summing to 32 s.", "BoltzTraP2, band interpolation and search for valleys (14 atoms, 8 bands, 249 irreducible k-points): 3 s on 4 vCPUs (AMD EPYC).", "Together these used 7.9 vCPU-hours."]}}